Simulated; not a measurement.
{"title": "A matched pair for the selective deposition of Mo: MoCl₅, with EtOH as the inhibitor, on W(110) and on Si₃N₄", "precursor": "MoCl₅ [molybdenum pentachloride]", "inhibitor": "EtOH [ethanol]", "co-reactant": "H₂ [hydrogen]", "series": ["Selective deposition: each precursor, after EtOH [ethanol], on two surfaces. The first is bare W(110), and the second is amorphous Si₃N₄ with 4.3 NH₂ and 4.3 NH per nm²", "Selective deposition: MoCl₅ [molybdenum pentachloride], after each inhibitor, on two surfaces. The first is bare W(110), and the second is amorphous Si₃N₄ with 4.3 NH₂ and 4.3 NH per nm²"], "method": "Plane-wave PAW DFT, on periodic slabs. Learned potentials quenched any glass and proposed the poses and paths, and r²SCAN+rVV10 refined the lowest, so it gives the structures, bond lengths and charges. The other functionals' energies are single points on those structures, with hybrids only where the slab has a gap. A lower pose or path may exist, and only a few sorts of first reaction were searched. On a layer those were up to three sorts at what is left of the surface, and one attack on the inhibitor.", "known_errors": "Such calculations failed our test of whether they predict a measured selectivity. A kinetic rule, which we fixed beforehand, turned their energies into a call of growth on one surface, on the other, or with no selectivity. It was right for 22 of 50 published cases (44%), where always saying “no selectivity” is right for 25. Of the 25 selective cases it got 6 and had 3 backwards, and it called 9 of the other 25 selective. Where all the functionals agreed it was right for 19 of 38. On 24 further cases it got 11, as does that same guess. This tests the slabs, the energies and that rule together, and says nothing of any one energy's accuracy. The simpler comparisons of rates that are given here weren't tested themselves, and neither they nor the methods' agreement should be read as a forecast of whether or where a film grows. Each surface is one small, ideal patch, which is taken to stay as it is. A rate is that of the most reactive site that was found, however scarce, so a face with few such sites can seem as reactive as one with many. Steps, grain boundaries, dirt, later reactions, the precursor's decomposition in the gas and the growth of nuclei are left out, so a ratio of first steps' rates isn't a film's selectivity. This method's transition states missed our check against measurements: r²SCAN+rVV10 put 18 of 19, mostly of small molecules on silicon and metals, lower against the gas than experiments do, and was off by 0.38 eV on average (76% of their mean size, or 3.7 decades in a rate at 250 °C), and rev-vdW-DF2 by 0.30 eV (59%). A second check judged r²SCAN+rVV10's mean errors by pass marks that we fixed beforehand. Its measurements are mostly of small molecules, and its desorptions mostly of weakly bound ones, near 200 K. The 55 free-energy barriers to desorption from metals were 22% off, mostly too high, which passes, but is no better than guessing one value for all (rev-vdW-DF2 was 30% off, mostly too low, and misses). Without Au and Ag r²SCAN+rVV10's error is 32%, which would miss. The 31 on bare oxides and graphite were 18% off, which passes (rev-vdW-DF2 was 29% off, and misses). The 20 prefactors of desorption were 1.5 decades off, mostly too high, which only just passes, but is no better than guessing one value for all. The 16 free-energy barriers to a first reaction on metals were 26% off, mostly too low, which misses (rev-vdW-DF2 was 26% off, mostly too low, and misses). The 14 free-energy barriers to a layer's decomposition on metals were 51% off, mostly too high, which misses, and is no better than guessing one value for all (rev-vdW-DF2 was 50% off, and misses). The worst was four times too high, in a perfect layer that left its fragments no free site, and 3 more layers gave no value. The 10 chances that a precursor reacts at a collision were 4.2 decades off, too high in 8, which misses, and is no better than guessing one value for all (rev-vdW-DF2 was 4.0 decades off, too high in 8, and misses). About half of those references are our estimates from the dose that saturates a face, whereas the calculation is for its best site. The 12 chances that H₂ or CH₄ reacts at a collision with a metal were 1.6 decades off, too high in 12, which passes (rev-vdW-DF2 was 1.0 decades off, too high in 10, and passes). The 43 full layers' densities were 27% off, which misses. On metals the outcome was right for 42 of 43 molecules that react on heating, and 18 of 27 that leave whole, which misses. Another 5 of its slowest cases hadn't ended. No rate was checked for a precursor of Mo, Ru or Hf, on a native oxide, or for any precursor on a layer. The Si₃N₄ slab isn't in its lowest form. The values here count from the slab as it was prepared, unless they say otherwise.", "definitions": "Energies are electronic ones, in eV, with no zero-point term. A binding energy, a top and a reaction energy count from the surface and the molecule apart, and are negative where they lie lower. A reaction's top is its highest saddle, or what stands in for one, and its products may lie higher still. Its barrier is that top above the whole molecule's bound state, as it's given. No barrier was searched between that state and the gas or a path's start, so the desorption barrier is taken as the binding's size. A reaction's values are those of the site where its path was followed, and its product may lie lower at another. A table of the fastest reaction's rates takes each method's own fastest at each temperature. But on a layer each reaction's way in from the gas was followed too, and gives the top where it's the harder step. A layer's loss counts from the intact layer, with any co-reactant apart. It's that of one of the better-held molecules, so a weaker one may go sooner, and the last ones later. A method that has no value for it is given r²SCAN+rVV10's in the fates. Those and the uptakes are a freshly dosed layer's, before any co-reactant. A star marks what is bound to the surface, and ·H a molecule or ligand that has taken up a hydrogen.", "rates": {"about": "Rates are by transition-state theory, from each named method's energies on r²SCAN+rVV10's structures, with a value for each temperature. The spread is the range of the methods' logarithms. rev-vdW-DF2 and optB88-vdW are close kin, so their agreement shows little. Gases are ideal, with their translation, rigid rotation, symmetry number and spin. Calculated vibrations are r²SCAN+rVV10's harmonic ones, of the whole molecule and of the surface's light atoms that it engages. A small imaginary one counts as real, and any under 50 cm⁻¹ is raised to that. Estimated vibrations come from a rule of ours, which turns a gas's rigid motions into soft vibrations and is fitted to calculated ones, so their prefactors are only typical ones. On 919 calculated states, most of them outside that fit, it misses the free energy's thermal part by 12% on average (about 13-fold in a rate at 280 °C), and by far more with bulky ligands, so it's shifted to match a like calculated state where there is one. Every site is taken to cover 0.2 nm², to match the calculated one, to ignore its neighbours and to trap each molecule that strikes it while it's empty. Desorption follows from that by detailed balance. “At once” marks a constant over kT/h, about 10¹³ s⁻¹, where this theory fails and no spread is given. A reaction's rate is how fast an unreacted site is converted for good, if that were its only reaction. A product can fall back until its by-product leaves, or until a further step uses it up, which is assumed to take a second. Only the time that a site spends unreacted is counted, so a rate can exceed that step's. A layer's group that leaves as a molecule counts as lost only once it's in the gas. An H atom that splits off an arriving molecule on a metal is assumed not to return. The rate includes the wait for a molecule, so it can't exceed the collisions, and methods that all reach that limit may still differ on the barrier. Tunnelling, other conformers and a weakly bound molecule's free gliding are left out, so the spread isn't the whole error. These are single steps on an ideal face, and not rates of growth.", "celsius": [250, 400, 550], "pressures_Pa": {"inhibitor": 100, "co-reactant": 100}}, "surfaces": {"W(110)": {"is": "bare W(110)", "work_function_eV": {"r²SCAN+rVV10": 4.99}}, "Si₃N₄": {"is": "amorphous Si₃N₄ with 4.3 NH₂ and 4.3 NH per nm²", "note": "This is one patch of 1.2 nm² of one glass, whose sites differ from each other and from other patches'. Its top has tetrahedra that share an edge, which may be unusually reactive.", "slab's_band_edges_from_the_vacuum_eV": {"r²SCAN+rVV10": {"highest_filled": -4.53, "lowest_empty": -0.76}, "HSE06-D3(BJ)": {"highest_filled": -5.15, "lowest_empty": -0.75}}}}, "precursor_on_the_clean_surfaces": {"W(110)": {"cell": "1.13 nm², 64 atoms before the gas, 3×3 k-points and 510 eV", "doubts": ["Some of these results are doubtful; see the notes after them."], "whole_molecule": {"held_by": "4 bonds between its Mo and the face's W and 6 bonds between its Cl and the face's W", "shortest_distances_Å": {"its Mo to the face's W": 2.74, "its Cl to the face's W": 2.42}, "its_most_stretched_bond": "Mo–Cl, by 18%", "bader_charge_of_the_bound_molecule_e": -1.73, "binding_energy_eV": {"r²SCAN+rVV10": -6.79, "rev-vdW-DF2": -6.19, "optB88-vdW": -6.05, "spread": "0.74 eV (11%)"}, "vibrations": "calculated", "desorption": {"log10_prefactor_per_second_at_400_C": 18.0, "log10_rate_constant_per_second": {"r²SCAN+rVV10": [-46.1, -31.8, -22.7], "rev-vdW-DF2": [-40.3, -27.3, -19.1], "optB88-vdW": [-39.0, -26.3, -18.2], "spread": [7.1, 5.5, 4.5]}}}, "fastest_reaction_by_r²SCAN+rVV10_at_400_C": {"equation": "MoCl₅ → MoCl₄* + Cl*", "doubts": ["Some of these results are doubtful; see the notes after them."], "sort": "scission of its Mo–Cl bond", "lengths_at_its_top_Å": {"Mo–Cl, parting": 2.69}, "bader_charge_of_the_gas's_atoms_at_its_end_e": -1.92, "vibrations": "calculated", "log10_prefactor_per_second_at_400_C": 12.5, "notes_on_the_results": {"doubts": ["By r²SCAN+rVV10 at 400 °C its product mostly falls back, so its rate rests on the assumed further step, and would be higher if that is quicker, as when its parts move apart on the metal or one of them desorbs."]}}, "notes_on_the_results": {"doubts": ["The search for poses also met a reacted state (MoCl₅ → MoCl₃* + Cl* + Cl*) at about -7.4 eV in r²SCAN+rVV10, below the bound molecule and every product on the surface that is given. No path to it is given, so the molecule may be held more firmly than these values and rates suggest."]}}, "Si₃N₄": {"cell": "1.16 nm², 105 atoms before the gas, 1×1 k-points and 510 eV", "doubts": ["Some of these results are doubtful; see the notes after them."], "whole_molecule": {"held_by": "1 bond between its Mo and the face's N and 2 hydrogen bonds between its Cl and the face's H", "shortest_distances_Å": {"its Mo to the face's N": 1.88, "its Cl to the face's H": 2.08}, "its_most_stretched_bond": "Mo–Cl, by 10%", "bader_charge_of_the_bound_molecule_e": -0.68, "binding_energy_eV": {"r²SCAN+rVV10": -2.49, "rev-vdW-DF2": -2.27, "optB88-vdW": -2.47, "HSE06-D3(BJ)": -2.83, "spread": "0.56 eV (22%)"}, "vibrations": "calculated", "desorption": {"log10_prefactor_per_second_at_400_C": 18.3, "log10_rate_constant_per_second": {"r²SCAN+rVV10": [-4.3, 0.8, 3.9], "rev-vdW-DF2": [-2.2, 2.4, 5.2], "optB88-vdW": [-4.1, 0.9, 4.1], "HSE06-D3(BJ)": [-7.5, -1.8]}}}, "fastest_reaction_by_r²SCAN+rVV10_at_400_C": {"equation": "N–H* + MoCl₅ → N–MoCl₄* + HCl", "sort": "exchange of its Cl with the face's N–H", "lengths_at_its_top_Å": {"N–H, parting": 3.25, "Mo–Cl, parting": 3.53, "Mo–N, forming": 1.92}, "vibrations": "calculated", "log10_prefactor_per_second_at_400_C": 12.4, "notes_on_the_results": {"doubts": ["At its path's end the HCl has given its proton to another atom, so its desorption energy includes its forming again."]}}, "other_reactions": [{"equation": "MoCl₅ → MoCl₅*, with new covalent bonds", "notes_on_the_results": {"doubts": ["At 400 °C its product mostly falls back."]}}], "notes_on_the_results": {"doubts": ["One of the face's protons moved to, or well towards, another atom under the bound molecule. The binding includes that, and no barrier to it was searched for."]}}}, "inhibitor_on_the_clean_surfaces": {"W(110)": {"cell": "1.13 nm², 64 atoms before the gas, 3×3 k-points and 540 eV", "whole_molecule": {"held_by": "1 bond between its O and the face's W", "shortest_distances_Å": {"its O to the face's W": 2.19}, "bader_charge_of_the_bound_molecule_e": 0.0, "binding_energy_eV": {"r²SCAN+rVV10": -1.14, "rev-vdW-DF2": -0.96, "optB88-vdW": -1.0, "spread": "0.18 eV (16%)"}, "vibrations": "calculated", "desorption": {"log10_prefactor_per_second_at_400_C": 16.1, "log10_rate_constant_per_second": {"r²SCAN+rVV10": [6.3, 8.5, 9.9], "rev-vdW-DF2": [8.0, 9.9, 11.0], "optB88-vdW": [7.7, 9.6, 10.8], "spread": [1.7, 1.1]}}}, "fastest_reaction_by_r²SCAN+rVV10_at_400_C": {"equation": "EtOH → OEt* + H*, by O–H scission", "sort": "scission of its O–H bond", "lengths_at_its_top_Å": {"O–H, parting": 1.18}, "bader_charge_of_the_gas's_atoms_at_its_end_e": -1.14, "vibrations": "calculated", "log10_prefactor_per_second_at_400_C": 12.6}, "other_reactions": [{"equation": "EtOH → C₂H₅O* + H*, by C–H scission", "doubts": ["Some of these results are doubtful; see the notes after them."], "notes_on_the_results": {"doubts": ["Its reaction energy is that of a lower form of the product, to which no way was calculated."]}}]}, "Si₃N₄": {"cell": "1.16 nm², 105 atoms before the gas, 1×1 k-points and 540 eV", "whole_molecule": {"held_by": "1 hydrogen bond between its H and the face's N and 2 hydrogen bonds between its O and the face's H", "shortest_distances_Å": {"its H to the face's N": 1.91, "its O to the face's H": 2.01}, "bader_charge_of_the_bound_molecule_e": -0.04, "binding_energy_eV": {"r²SCAN+rVV10": -0.88, "rev-vdW-DF2": -0.81, "optB88-vdW": -0.9, "HSE06-D3(BJ)": -0.88}, "vibrations": "calculated", "desorption": {"log10_prefactor_per_second_at_400_C": 16.4, "log10_rate_constant_per_second": {"r²SCAN+rVV10": [9.1, 10.8, 11.8], "rev-vdW-DF2": [9.7, 11.2, 12.2], "optB88-vdW": [8.9, 10.6, 11.6], "HSE06-D3(BJ)": [9.1, 10.8, 11.8], "ωB97M-V": [9.5, 11.0, 12.0], "spread": [0.8, 0.6, 0.6]}}}, "fastest_reaction_by_r²SCAN+rVV10_at_400_C": {"equation": "EtOH → OEt* + H*, by O–H scission, opening one of the face's Si–N bonds", "doubts": ["Some of these results are doubtful; see the notes after them."], "sort": "scission of its O–H bond", "lengths_at_its_top_Å": {"O–H, parting": 1.87, "H–N, forming": 1.02, "O–Si, forming": 2.41}, "bader_charge_of_the_gas's_atoms_at_its_end_e": -0.49, "vibrations": "calculated", "log10_prefactor_per_second_at_400_C": 11.8, "notes_on_the_results": {"doubts": ["Its reaction energy is that of a lower form of the product, to which no way was calculated."]}}, "other_reactions": [{"equation": "NH₂* + EtOH → OEt* + NH₃", "r²SCAN+rVV10": {"reaction_energy_with_the_by_product_in_the_gas_eV": -0.73}}]}}, "inhibitor_layers": {"W(110)": {"form": "a layer of C₂H₅O from EtOH, held by O–W bonds (EtOH → C₂H₅O* + ½ H₂)", "molecules_per_nm2": 6.7, "height_Å": 4.8, "bonds_to_the_face": {"O–W": {"for_each_molecule": 2.0, "mean_Å": 2.15}}, "share_of_the_face_hidden_from_above": 0.98, "widest_opening_from_above_Å": 0.6, "energy_of_adding_the_first_eV": {"r²SCAN+rVV10": -1.84, "rev-vdW-DF2": -1.68, "optB88-vdW": -1.75, "spread": "0.16 eV (9%)"}, "loss_by_heat": {"equation": "C₂H₅O* → C₂H₅* + O*", "doubts": ["Some of these results are doubtful; see the notes after them."], "reaction_energy_eV": {"r²SCAN+rVV10": -1.39, "rev-vdW-DF2": -1.13, "optB88-vdW": -1.13, "spread": "0.26 eV (19%)"}, "vibrations": "calculated and estimated", "log10_rate_of_crossing_its_top_per_molecule_per_second": {"r²SCAN+rVV10": [6.3, 7.9, 8.9], "rev-vdW-DF2": [6.1, 7.8, 8.8], "optB88-vdW": [6.0, 7.6, 8.7], "spread": [0.3, 0.3, 0.2]}, "notes_on_the_results": {"doubts": ["In C₂H₅O* → C₂H₅* + O* nothing was followed to the gas. Its products lie where the path ended, which may be far above their lowest places. So the molecule may decompose nearly as fast as it crosses that top.", "A path with a saddle 0.19 eV lower was passed over, for its poorer product or its other stages.", "The layer is crowded, in that its weakest molecule gains 1.1 eV less than a lone one in r²SCAN+rVV10. Any one molecule's loss can relieve that, so a fast loss may only thin the layer."]}}, "loss_by_H₂": {"equation": "C₂H₅O* + H₂ → EtOH + H*", "doubts": ["Some of these results are doubtful; see the notes after them."], "reaction_energy_with_the_by_product_in_the_gas_eV": {"r²SCAN+rVV10": 0.49, "rev-vdW-DF2": 0.5, "optB88-vdW": 0.67, "spread": "0.18 eV (37%)"}, "the_same_with_the_product_settled_to_a_lower_form_which_the_rates_do_not_use_eV": {"r²SCAN+rVV10": 0.35, "rev-vdW-DF2": 0.37, "optB88-vdW": 0.55, "spread": "0.20 eV (57%)"}, "vibrations": "calculated", "log10_rate_per_molecule_per_second": {"r²SCAN+rVV10": [-3.5, 0.2], "rev-vdW-DF2": [-2.1, 0.7], "optB88-vdW": [-2.6, 0.3, 1.2]}, "notes_on_the_results": {"doubts": ["Its path passes through a minimum at -1.42 eV in r²SCAN+rVV10, and its rate includes the wait there, with another state's vibrations standing in for that minimum's.", "Its saddle is very loose, or another motion's.", "This is of H₂'s binding. No bound state of the whole molecule was found.", "The layer is crowded, in that its weakest molecule gains 1.1 eV less than a lone one in r²SCAN+rVV10. Any one molecule's loss can relieve that, so a fast loss may only thin the layer."]}}}, "Si₃N₄": {"form": "a layer of C₂H₅O and H from EtOH, held by O–Si bonds, in which each molecule has opened one of the face's own bonds (EtOH → C₂H₅O* + H*)", "doubts": ["Some of these results are doubtful; see the notes after them."], "molecules_in_the_cell": 2, "molecules_per_nm2": 1.7, "height_Å": 3.8, "bonds_to_the_face": {"O–Si": {"for_each_molecule": 1.0, "mean_Å": 1.65}}, "share_of_the_face_hidden_from_above": 0.34, "widest_opening_from_above_Å": 6.7, "widest_opening_with_one_missing_Å": 8.9, "face's_protons_left_in_the_cell": {"N–H": 17}, "energy_of_adding_the_first_eV": {"r²SCAN+rVV10": -1.98, "rev-vdW-DF2": -1.71, "optB88-vdW": -1.88, "ωB97M-V": -1.98}, "notes_on_the_results": {"doubts": ["By r²SCAN+rVV10 this form wouldn't be taken up in 100 s at 100 Pa and then stay for a second, between 100 and 300 °C, so the layer may not form.", "The layer that we call full hides 34% of the face, not counting the face's own groups, and has an opening 6.7 Å wide. One more molecule can be added, and only our criterion on its energy stops the layer there."]}}}, "precursor_on_a_full_layer": {"W(110)": {"note": "These take the layer as given, though r²SCAN+rVV10 doesn't show it to stay at 250 or 400 or 550 °C.", "cell": "1.48 nm², with 164 atoms in the slab and its layer, 2×2 k-points and a cutoff of 540 eV", "doubts": ["Some of these results are doubtful; see the notes after them."], "not_searched": ["The products of scission of its Mo–Cl bond didn't keep their bonds as DFT relaxed them."], "whole_molecule": {"held_by": "the charge that it has traded with the surface, with no bond or hydrogen bond, going by distances", "shortest_distances_Å": {"its Mo to an inhibitor's H": 2.92}, "height_of_its_Mo_above_the_undisturbed_layer's_highest_heavy_atom_Å": 2.3, "bader_charge_of_the_bound_molecule_e": -0.87, "binding_energy_eV": {"r²SCAN+rVV10": -2.15, "rev-vdW-DF2": -1.69, "optB88-vdW": -1.95, "spread": "0.46 eV (21%)"}, "vibrations": "estimated", "desorption": {"log10_prefactor_per_second_at_400_C": 16.8, "log10_rate_constant_per_second": {"r²SCAN+rVV10": [-2.5, 4.6], "rev-vdW-DF2": [5.3, 7.4], "optB88-vdW": [-0.6, 3.3, 5.8]}}}, "fastest_reaction_by_r²SCAN+rVV10_at_400_C": {"doubts": ["Its top is a structure with a sum of its reacting bonds' lengths held where, in DFT's own scan along that, the force on its spring changed sign.", "Some of these results are doubtful; see the notes after them."], "sort": "an attack at the O that anchors the inhibitor, with a ligand going to the face's W", "lengths_at_its_top_Å": {"Mo–Cl, parting": 2.6, "Mo–O, forming": 2.94}, "reaction_energy_with_the_by_product_in_the_gas_eV": {"r²SCAN+rVV10": -1.01, "rev-vdW-DF2": -0.98, "optB88-vdW": -0.88, "spread": "0.13 eV (13%)"}, "vibrations": "estimated", "log10_prefactor_per_second_at_400_C": 11.4, "notes_on_the_results": {"doubts": ["A constrained structure stands in for its transition state, so its rate is rough.", "The surface without what leaves was built afresh from the undisturbed layer, which gave a lower form than the search's own. No path to that form was searched.", "Other bonds changed too, or an inhibitor was pushed up, and the energies include that."]}}, "note_on_the_rates": "They take the molecule to wait as the bound ion, whose coverage isn't known. An empty site's rate, which is an upper limit, has a log10 of 3.9 at 400 °C in r²SCAN+rVV10.", "notes_on_the_results": {"doubts": ["The bound precursor is partly or wholly an ion, with no bond to the face or the layer. Such ions repel, so this binding holds only for about one to a cell, and doesn't show that they would fill the sites. No hybrid checked that transfer of charge, which semilocal functionals tend to overstate."]}}, "Si₃N₄": "It wasn't calculated, since this layer isn't shown to stay at any of these temperatures, by any of the methods."}, "precursor_on_a_layer_with_one_molecule_missing": {"W(110)": {"note": "These take the layer as given, though r²SCAN+rVV10 doesn't show it to stay at 250 or 400 or 550 °C.", "cell": "1.48 nm², with 156 atoms in the slab and its layer, 2×2 k-points and a cutoff of 540 eV", "doubts": ["Some of these results are doubtful; see the notes after them."], "not_searched": ["The products of scission of its Mo–Cl bond didn't keep their bonds as DFT relaxed them."], "whole_molecule": {"held_by": "the charge that it has traded with the surface, with no bond or hydrogen bond, going by distances", "shortest_distances_Å": {"its Cl to an inhibitor's H": 2.68}, "height_of_its_Mo_above_the_undisturbed_layer's_highest_heavy_atom_Å": 2.1, "bader_charge_of_the_bound_molecule_e": -0.89, "binding_energy_eV": {"r²SCAN+rVV10": -2.43, "rev-vdW-DF2": -1.76, "optB88-vdW": -2.0, "spread": "0.67 eV (28%)"}, "vibrations": "estimated", "desorption": {"log10_prefactor_per_second_at_400_C": 16.8, "log10_rate_constant_per_second": {"r²SCAN+rVV10": [-5.1, -0.2, 2.9], "rev-vdW-DF2": [1.2, 4.7, 6.9], "optB88-vdW": [-1.0, 3.0, 5.5], "spread": [6.3, 4.9, 4.0]}}}, "notes_on_the_results": {"doubts": ["The whole precursor binds more strongly once it has entered between the inhibitors, which is listed as a reaction.", "The bound precursor is partly or wholly an ion, with no bond to the face or the layer. Such ions repel, so this binding holds only for about one to a cell, and doesn't show that they would fill the sites. No hybrid checked that transfer of charge, which semilocal functionals tend to overstate.", "The search met a form of the layer that lies 0.21 eV below the one that it was given, and its energies count from that."]}}, "Si₃N₄": "It wasn't calculated, since this layer isn't shown to stay at any of these temperatures, by any of the methods."}, "comparison": {"about": "These are calculated steps on ideal slabs, and no forecast of whether or where a film grows, even where the methods agree. A rule that we built on such steps called 22 of 50 published cases of selective deposition rightly (44%), where always saying “no selectivity” gets 25. What follows comes from the same states as the rates above. The precursor's uptake is how often an empty site gains it for at least a second. Where the bound molecule stays that long, every collision is assumed to count, less any that a calculated saddle before that state turns back. Otherwise it's the collisions times the chance of its likeliest reaction that leaves its central atom there. It has a range where a product can fall back or carry that atom off, or where the whole molecule, if it ignored its neighbours, would fill most sites but leaves within a second, as the further step that uses that state up takes a second or no time. Where r²SCAN+rVV10 has a by-product leave within that second, its calculated exit is the further step, and gives no range. By our own criterion the inhibitor stays where a lone molecule takes the layer's form within 100 s at 100 Pa, and then can't return to the gas within a second. A form that loses an H to a metal, or an acidic one to a bare metallic nitride's N or a metal's adsorbed O (whose hop to the metal is assumed), stays instead unless it's over 0.2 eV uphill in free energy, with that H adsorbed or gone as H₂ at 0.1 Pa, and always where we lack the H's energy. The layer is then taken to be complete, unless heat removes one of its molecules, or takes one over the top of a scission on a metal (other than a β hydrogen's), within a second, which may only thin it, and the precursor then has no rate. Nor has it where a form that wouldn't last crosses such a top, or loses one of two fragments other than H, sooner than it returns to the gas. Otherwise, where no form stays the surface is taken to be clean, though a few molecules may still break there, and where only another form does, whose layer wasn't calculated, the precursor has no rate. A layer is full by our own cut-off on what a further molecule gains, and a missing molecule's site is as it was before the inhibitor came. Further bonds, cross-links and reactions of a molecule's leftover ligands are left out, and only a few sorts of loss were searched. A form that has given off a by-product is assumed not to return, though on a hydroxylated oxide it might, by taking a neighbouring OH's proton.", "the_inhibitor's_fate": {"W(110)": {"r²SCAN+rVV10": ["thins or decomposes", "thins or decomposes", "thins or decomposes"], "rev-vdW-DF2": ["thins or decomposes", "thins or decomposes", "thins or decomposes"], "optB88-vdW": ["thins or decomposes", "thins or decomposes", "thins or decomposes"]}, "Si₃N₄": {"r²SCAN+rVV10": ["doesn't stay by the paths that were found", "doesn't stay by the paths that were found", "doesn't stay by the paths that were found"], "rev-vdW-DF2": ["doesn't stay by the paths that were found", "doesn't stay by the paths that were found", "doesn't stay by the paths that were found"], "optB88-vdW": ["doesn't stay by the paths that were found", "doesn't stay by the paths that were found", "has no known fate (its layer's energies and a lone molecule's disagree)"], "HSE06-D3(BJ)": ["doesn't stay by the paths that were found", "doesn't stay by the paths that were found", "doesn't stay by the paths that were found"], "ωB97M-V": ["doesn't stay by the paths that were found", "doesn't stay by the paths that were found", "doesn't stay by the paths that were found"]}}, "log10_of_the_precursor's_uptake_on_W(110)_over_that_on_Si₃N₄": {"without the inhibitor": {"r²SCAN+rVV10": [0.0, 0.1, 0.5], "rev-vdW-DF2": [0.0, 0.5, "0.4 to 1.4"], "optB88-vdW": [0.0, 0.0]}}, "at_400_C": {"the inhibitor": "By r²SCAN+rVV10, on W(110) the inhibitor thins or decomposes, and on Si₃N₄ it doesn't stay by the paths that were found. On W(110) heat breaks up a better-held molecule of the layer in very roughly 10^-8 s (C₂H₅O* → C₂H₅* + O*, -1.4 eV), though its fragments may rejoin. What that leaves can differ from the calculated gap. On W(110) H₂ removes a better-held molecule of the layer in very roughly 10^0 s (C₂H₅O* + H₂ → EtOH + H*, +0.5 eV), which may only thin it, as it's crowded. What that leaves can differ from the calculated gap. ", "without the inhibitor": "By r²SCAN+rVV10, on W(110) the precursor binds by 6.8 eV and stays, and is assumed to be taken up at every collision, which is an upper limit, as any barrier on its way in is left out. On Si₃N₄ the precursor is taken up by reacting (N–H* + MoCl₅ → N–MoCl₄* + HCl), at about 10^4 s⁻¹. On Si₃N₄ that uptake is an empty site's, but most sites hold the whole molecule, and so react at about 10^2 s⁻¹. Its calculated uptake is within tenfold on the two by all 3 methods. It's over 1 s⁻¹ on both by all 3 methods."}}, "run_times": {"about": "Measured hours of all the calculations that this pair draws on, most of which other records share. A card is a GPU.", "programs": ["dft", "dft", "PET-MAD-S 1.6.0", "simple-dftd3 1.7"], "r²SCAN+rVV10": {"core_hours": 1858.92, "card_hours": 0.29}, "rev-vdW-DF2": {"core_hours": 167.48}, "optB88-vdW": {"core_hours": 181.01}, "HSE06-D3(BJ)": {"core_hours": 1.64, "card_hours": 0.12}, "ωB97M-V": {"core_hours": 3.89, "card_hours": 0.1}, "searches, and other runs": {"core_hours": 643.04, "card_hours": 0.2}}}